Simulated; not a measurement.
{"material": "amorphous SiO₂/largely crystalline HfO₂ with an oxide layer of 50% Ca and 50% Na", "family": "dipole layers between amorphous silica and largely crystalline hafnia", "design": {"dopant": "Na", "codopant": "Ca", "share": 50}, "added_cations_1e14_per_cm2": {"Ca": 3.63, "Na": 3.63}, "method": "Learned potentials made this structure. NEP89 quenched the two films, and PET-MAD relaxed them, and then, with every mass set to 25 u, melted the middle of the stack at 5000 K, held it at 3200 K for 4.5 ps, cooled it to 1400 K in 9 ps and then to 100 K, and relaxed it. r²SCAN at 500 eV (PAW, Γ point, dipole correction) then relaxed it for up to 12 steps, towards 0.12 eV/Å. Atoms tagged 0 stayed where the potentials put them, and those tagged 2 moved as one body. The undoped stacks' and crystalline oxides' values were calculated beforehand in the DFT code, with the same PAW files. A threshold shift is the vacuum step of a blank, which is the same stack with a layer of HfO₂, less this stack's.", "check_against_measurements": "This method missed its check: for six elements, differences between mean shifts were 0.32 V off, where 0.25 was allowed and predicting no change gives 0.44. That supports a large change's direction, and not its size. The other quantities are unchecked. No measured shift was compared for Ca. No measured shift was compared for Na.", "limits": "There is no silicon channel, gate metal or fixed charge, and the layer was put at the interface by hand. The potentials have no explicit long-range electrostatics. PET-MAD's energies favour large dipoles more than r²SCAN's do, so it probably exaggerates differences between layers. The slab's free faces can set its gap. The melt's height is fixed by an assumed volume for each oxide, which the added thickness mostly repeats.", "note": "This is one small glass. Its step scatters from glass to glass by 0.6 to 1.2 V, depending on the layer, so only the mean of many is a prediction. A state's shares are as the DFT code divides it among the atoms, and another division would give other shares.", "zero_of_the_shifts": "The blank only adds HfO₂ to HfO₂, which should shift nothing, yet its vacuum step lies 0.26 ± 0.05 V from that of the stack with no layer, for an unknown cause. So the zero of these shifts is unsure by about that much, and those from the blank were mostly more negative than the measured ones.", "threshold_shift_of_all_cells_V": {"mean": -1.185, "standard_error": 0.087, "cells": 128, "mean_from_the_stack_with_no_layer": -0.92}, "r2SCAN": {"vacuum_step_hafnia_less_silica_eV": 0.525, "slab_gap_eV": 3.04, "highest_filled_state_shares": {"O": 0.95, "Si": 0.0, "Hf": 0.05, "Na": 0.0, "Ca": 0.0}, "lowest_empty_state_shares": {"O": 0.55, "Si": 0.4, "Hf": 0.0, "Na": 0.04, "Ca": 0.01}, "threshold_shift_V": -2.383, "largest_force_left_eV_per_angstrom": 0.096, "dopants": {"Ca": {"effective_coordination_number": 4.73, "oxygen_bond_angstrom": 2.354, "share_of_its_oxygens_on_Si": 0.4, "share_of_its_oxygens_on_Hf": 0.75}, "Na": {"effective_coordination_number": 4.3, "oxygen_bond_angstrom": 2.355, "share_of_its_oxygens_on_Si": 0.45, "share_of_its_oxygens_on_Hf": 0.65}}, "Si_O_Si_bridges": 41, "oxygens_on_one_Si": 13, "O_O_bonds": 0}, "structure_from_the_learned_potentials": {"cell_angstrom": [10.5, 10.5, 29.0], "elements": "O O Si O Si O O O O O Si Si O O O O O O O Si O O Si O O O O O Si O O O O Si O Si O Si O O Si O O O Si O O O Si O Si Si Si Si Si O O O O O O O O O Si Si Si Si O Si O Si Hf O O O Hf Hf O O O O O O Hf Hf O O O O O O O O O O O O O O O Hf Hf O O Hf Hf O O Hf Hf O O O Hf O O Hf Hf Hf O Hf O O O O O Hf O O Hf Hf O Hf O O O O Hf Hf O O Hf Hf O O Na Ca O Ca Na Ca Na Ca O O Na O", "tags": "00010011011110000011101100110101000001010110010010111111110011111000000011221221212122212111122122222211211112222122112211212112221121111212111211111111111111", "positions_angstrom": [[3.497, 2.172, 6.545], [4.709, 10.22, 8.872], [0.591, 2.062, 8.907], [7.374, 2.523, 9.408], [2.102, 1.363, 6.555], [1.678, 7.81, 5.447], [0.872, 2.236, 10.487], [3.062, 3.503, 11.153], [9.574, 1.588, 8.563], [8.606, 0.641, 10.869], [6.992, 3.972, 9.935], [8.679, 4.21, 12.234], [5.759, 3.896, 10.966], [1.025, 2.388, 5.89], [9.637, 4.157, 6.638], [4.038, 8.484, 6.099], [7.383, 0.137, 8.514], [5.687, 0.768, 6.705], [4.463, 8.23, 11.218], [4.322, 4.487, 11.442], [8.048, 6.014, 15.809], [10.448, 8.305, 9.18], [4.563, 1.005, 9.844], [8.34, 4.52, 10.659], [1.365, 6.654, 7.828], [8.922, 6.267, 8.259], [8.322, 7.493, 10.69], [2.235, 7.665, 10.108], [2.509, 8.99, 6.205], [4.548, 4.868, 12.973], [2.26, 10.498, 5.68], [3.127, 0.998, 10.535], [4.19, 7.248, 8.476], [8.236, 1.189, 9.382], [9.948, 6.637, 5.912], [6.011, 10.142, 7.846], [7.526, 5.428, 6.218], [3.834, 7.284, 10.094], [5.747, 3.474, 6.62], [4.71, 9.998, 13.181], [4.978, 2.168, 7.16], [7.598, 4.979, 13.148], [10.357, 6.872, 13.909], [4.911, 2.234, 8.803], [9.001, 5.64, 6.767], [6.1, 7.648, 13.188], [5.216, 6.1, 6.58], [1.629, 1.094, 8.104], [0.284, 5.366, 13.898], [0.963, 3.523, 8.267], [4.728, 8.309, 12.882], [9.142, 7.373, 9.416], [5.646, 0.727, 12.637], [2.255, 2.073, 11.411], [8.68, 4.516, 15.989], [3.911, 5.737, 10.511], [1.87, 5.036, 14.051], [1.113, 1.814, 16.078], [6.573, 4.87, 8.673], [2.074, 9.091, 7.758], [7.176, 0.391, 13.16], [5.668, 0.887, 11.026], [8.368, 2.636, 12.528], [5.247, 2.109, 13.358], [8.595, 1.013, 12.474], [6.244, 4.941, 7.066], [4.938, 7.596, 7.108], [1.471, 7.997, 8.753], [6.199, 8.6, 7.38], [1.042, 6.544, 6.229], [1.518, 5.007, 5.945], [0.704, 3.779, 6.665], [6.854, 7.241, 16.819], [2.389, 7.669, 18.443], [6.36, 6.516, 21.737], [9.86, 3.993, 21.548], [6.274, 4.362, 19.359], [8.109, 5.401, 22.03], [8.105, 9.28, 23.483], [8.089, 10.427, 19.896], [6.36, 3.992, 21.546], [8.102, 5.014, 19.92], [2.859, 6.516, 21.739], [4.847, 7.503, 16.525], [4.609, 5.402, 22.029], [1.108, 0.153, 22.015], [8.112, 6.841, 23.55], [7.711, 8.01, 18.464], [9.858, 1.273, 21.729], [3.062, 2.325, 18.003], [0.207, 2.426, 18.972], [1.621, 9.915, 14.872], [0.952, 5.262, 19.827], [4.607, 9.281, 23.487], [4.609, 6.84, 23.553], [0.128, 10.135, 17.286], [6.356, 9.244, 21.534], [4.607, 4.027, 23.499], [9.859, 6.518, 21.728], [4.607, 1.585, 23.544], [9.859, 9.247, 21.532], [6.36, 7.991, 23.12], [3.603, 5.805, 14.701], [5.084, 1.156, 15.914], [2.859, 9.242, 21.533], [6.827, 0.022, 15.666], [10.499, 0.372, 15.324], [4.708, 0.099, 19.802], [6.327, 10.272, 17.629], [1.108, 5.401, 22.028], [9.859, 7.989, 23.115], [1.11, 4.027, 23.5], [1.108, 1.585, 23.546], [6.103, 2.579, 18.591], [2.859, 7.99, 23.12], [2.858, 1.268, 21.728], [7.365, 8.656, 15.457], [3.08, 9.212, 19.429], [9.859, 2.734, 23.128], [6.358, 2.734, 23.126], [3.105, 10.257, 17.673], [4.055, 6.461, 18.115], [8.108, 4.027, 23.502], [10.037, 4.452, 15.058], [2.857, 3.992, 21.544], [4.48, 5.178, 19.805], [3.554, 7.644, 13.821], [4.607, 0.152, 22.014], [1.104, 6.84, 23.55], [6.358, 1.268, 21.732], [6.486, 9.313, 19.409], [1.378, 1.098, 18.034], [8.108, 1.585, 23.548], [4.728, 1.249, 17.891], [1.323, 10.345, 19.781], [2.829, 5.826, 16.567], [4.823, 8.014, 19.291], [1.107, 9.28, 23.486], [6.169, 3.796, 14.107], [8.108, 0.155, 22.014], [9.195, 4.249, 17.502], [6.049, 5.634, 17.861], [9.935, 4.193, 19.412], [2.859, 2.734, 23.124], [10.231, 4.658, 12.444], [2.025, 1.775, 12.905], [1.357, 4.018, 16.402], [8.177, 7.32, 13.593], [5.004, 4.575, 15.398], [9.822, 9.077, 19.191], [1.232, 4.816, 10.595], [2.446, 8.463, 16.191], [8.33, 1.546, 18.138], [3.09, 1.115, 14.658], [9.75, 0.469, 13.383], [7.58, 3.445, 15.471], [2.636, 3.789, 19.491], [8.509, 0.81, 15.96]]}, "structure_after_r2SCAN": {"cell_angstrom": [10.5, 10.5, 29.0], "elements": "O O Si O Si O O O O O Si Si O O O O O O O Si O O Si O O O O O Si O O O O Si O Si O Si O O Si O O O Si O O O Si O Si Si Si Si Si O O O O O O O O O Si Si Si Si O Si O Si Hf O O O Hf Hf O O O O O O Hf Hf O O O O O O O O O O O O O O O Hf Hf O O Hf Hf O O Hf Hf O O O Hf O O Hf Hf Hf O Hf O O O O O Hf O O Hf Hf O Hf O O O O Hf Hf O O Hf Hf O O Na Ca O Ca Na Ca Na Ca O O Na O", "tags": "00010011011110000011101100110101000001010110010010111111110011111000000011221221212122212111122122222211211112222122112211212112221121111212111211111111111111", "positions_angstrom": [[3.497, 2.172, 6.545], [4.709, 10.22, 8.872], [0.591, 2.062, 8.907], [7.381, 2.521, 9.378], [2.102, 1.363, 6.555], [1.678, 7.81, 5.447], [0.926, 2.241, 10.472], [3.134, 3.531, 11.143], [9.574, 1.588, 8.563], [8.634, 0.59, 10.822], [7.045, 3.977, 9.917], [8.872, 4.238, 12.126], [5.82, 3.906, 10.949], [1.025, 2.388, 5.89], [9.637, 4.157, 6.638], [4.038, 8.484, 6.099], [7.383, 0.137, 8.514], [5.687, 0.768, 6.705], [4.504, 8.327, 11.119], [4.397, 4.512, 11.449], [8.227, 6.028, 15.591], [10.448, 8.305, 9.18], [4.594, 1.005, 9.847], [8.442, 4.492, 10.558], [1.365, 6.654, 7.828], [8.922, 6.267, 8.259], [8.425, 7.419, 10.759], [2.243, 7.633, 10.092], [2.509, 8.99, 6.205], [4.69, 4.917, 12.954], [2.26, 10.498, 5.68], [3.188, 1.019, 10.591], [4.19, 7.248, 8.476], [8.236, 1.189, 9.382], [9.948, 6.637, 5.912], [6.011, 10.142, 7.846], [7.526, 5.428, 6.218], [3.855, 7.307, 10.089], [5.747, 3.474, 6.62], [4.843, 10.052, 13.097], [4.978, 2.168, 7.16], [7.742, 4.954, 13.021], [10.484, 6.998, 13.796], [4.911, 2.234, 8.803], [9.001, 5.64, 6.767], [6.194, 7.678, 13.006], [5.216, 6.1, 6.58], [1.629, 1.094, 8.104], [0.483, 5.511, 13.721], [0.963, 3.523, 8.267], [4.82, 8.371, 12.775], [9.18, 7.336, 9.443], [5.742, 0.798, 12.563], [2.298, 2.122, 11.421], [8.902, 4.548, 15.765], [3.96, 5.77, 10.53], [2.069, 5.249, 13.887], [1.31, 1.773, 15.869], [6.573, 4.87, 8.673], [2.074, 9.091, 7.758], [7.279, 0.545, 13.122], [5.774, 0.883, 10.95], [8.724, 2.64, 12.422], [5.277, 2.19, 13.197], [8.738, 1.014, 12.398], [6.244, 4.941, 7.066], [4.938, 7.596, 7.108], [1.471, 7.997, 8.753], [6.199, 8.6, 7.38], [1.042, 6.544, 6.229], [1.518, 5.007, 5.945], [0.704, 3.779, 6.665], [7.015, 7.237, 16.561], [2.581, 7.645, 18.273], [6.587, 6.482, 21.488], [10.087, 3.959, 21.298], [6.502, 4.358, 19.132], [8.337, 5.367, 21.78], [8.333, 9.246, 23.234], [8.324, 10.401, 19.635], [6.587, 3.958, 21.296], [8.337, 4.981, 19.669], [3.087, 6.481, 21.489], [4.964, 7.309, 16.155], [4.836, 5.368, 21.78], [1.335, 0.119, 21.766], [8.34, 6.807, 23.3], [7.916, 8.013, 18.182], [10.086, 1.238, 21.48], [3.26, 2.282, 17.796], [0.369, 2.369, 18.695], [1.83, 9.894, 14.594], [1.182, 5.225, 19.574], [4.834, 9.247, 23.238], [4.837, 6.806, 23.303], [0.464, 9.962, 16.989], [6.584, 9.21, 21.284], [4.835, 3.993, 23.249], [10.087, 6.484, 21.478], [4.834, 1.551, 23.294], [10.087, 9.213, 21.282], [6.587, 7.956, 22.87], [3.865, 5.933, 14.677], [5.367, 1.252, 15.699], [3.087, 9.208, 21.284], [7.078, 0.06, 15.49], [10.724, 0.332, 15.101], [4.936, 0.086, 19.559], [6.504, 10.261, 17.404], [1.336, 5.367, 21.779], [10.087, 7.955, 22.865], [1.337, 3.993, 23.251], [1.336, 1.55, 23.297], [6.312, 2.577, 18.372], [3.087, 7.956, 22.871], [3.086, 1.234, 21.478], [7.508, 8.681, 15.209], [3.309, 9.212, 19.179], [10.087, 2.7, 22.878], [6.586, 2.7, 22.876], [3.33, 10.231, 17.404], [4.237, 6.428, 17.913], [8.335, 3.993, 23.252], [10.224, 4.505, 14.796], [3.085, 3.957, 21.295], [4.69, 5.156, 19.565], [3.652, 7.714, 13.683], [4.835, 0.118, 21.764], [1.332, 6.806, 23.3], [6.586, 1.234, 21.482], [6.717, 9.296, 19.172], [1.601, 1.069, 17.803], [8.336, 1.551, 23.298], [4.953, 1.244, 17.677], [1.544, 10.328, 19.525], [2.949, 5.729, 16.464], [5.055, 8.024, 18.947], [1.335, 9.246, 23.236], [6.317, 3.793, 14.038], [8.336, 0.121, 21.765], [9.481, 4.305, 17.25], [6.282, 5.674, 17.683], [10.168, 4.162, 19.173], [3.086, 2.7, 22.874], [10.393, 4.823, 12.249], [2.035, 1.869, 12.92], [1.506, 3.993, 16.13], [8.308, 7.38, 13.324], [5.247, 4.624, 15.34], [10.047, 9.028, 18.964], [1.43, 4.933, 10.463], [2.27, 8.425, 16.067], [8.527, 1.564, 17.981], [3.289, 1.067, 14.533], [9.847, 0.279, 13.216], [7.814, 3.432, 15.304], [2.876, 3.803, 19.228], [8.777, 0.784, 15.846]]}, "run_times": ["melt and quench of 2 cells with the learned potential PET-MAD, 64 runs (158 atoms): 2,185 to 5,118 s each on 4 vCPUs (AMD EPYC, Intel Xeon).", "r²SCAN relaxation, 128 runs (158 atoms): 114 to 1,376 s each on 16 vCPUs (AMD EPYC, Intel Xeon).", "HSE06 single point, 4 runs (158 atoms): 381 to 628 s each on 16 vCPUs (AMD EPYC)."]}